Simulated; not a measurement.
{"formula": "TaVB3", "space_group": "Cmcm", "property": "surface energy and work function", "of": {"face": "(1 1 0)", "termination": "Ta, with V at 0.42 Å beneath it as cut"}, "method": {"name": "r²SCAN on a slab", "program": "dft", "known_error": "In our r²SCAN tests, work functions were 0.2 eV too low on average and up to 0.7 (37 faces of 16 crystals), and five elements' mean surface energies within 21% of measurement; compounds' are untested."}, "notes": ["The surface stress is rough: in our test on one face of a metal, it went from 0.8 to 1.9 N/m with the mesh and the thickness.", "The cut breaks 41.5 Ta–B (2.39 to 2.46 Å), 20.7 V–B (2.23 to 2.29 Å), 13.8 Ta–Ta (3.11 to 3.19 Å) and 13.8 V–V (2.77 to 3.19 Å) bonds per nm², for the two new faces together.", "The slab is bare and stoichiometric. A learned potential (PET-OMat) chose its cut and starting positions, from which r²SCAN relaxed it. A reconstruction may have been missed, and no other thickness was tried.", "The values leave out spin–orbit coupling."], "structure": {"cell": {"a": 3.191, "b": 18.712, "c": 3.049}, "sites": [["Ta", "4c", 0, 0.0726, 0.25], ["V", "4c", 0, 0.7948, 0.25], ["B", "4c", 0, 0.3779, 0.25], ["B", "4c", 0, 0.4759, 0.25], ["B", "4c", 0, 0.6729, 0.25]], "relaxed_in": "r²SCAN", "starting_structure": "a calculated one from the Alexandria database", "slab": {"atoms": 40, "thickness_A": 12.6, "surface_cell": {"a": 3.05, "b": 9.49, "gamma": 90.0}}}, "values": {"surface_energy_J_per_m2": 3.69, "work_function_eV": 4.4, "tensile_surface_stress_averaged_over_directions_N_per_m": 2.9, "outer_atoms_move_out_from_slab_middle_A": {"Ta": -0.11}}, "ground_state": {"method": "r²SCAN", "program": "dft", "energy_above_hull_meV_per_atom": 19, "magnetic_order": "none"}, "run_times": {"this_property": ["The learned potential PET-OMat, first guess at the structure, which DFT may not use (10 atoms): 15 s on 4 vCPUs (AMD EPYC).", "The learned potential PET-OMat, screening and relaxations of candidate slabs, 3 runs (at most 112 atoms): from 28 s (1 face) to 4.5 min (14 faces) on 16 vCPUs, summing to 6.1 min.", "r²SCAN relaxation in a fixed cell (50 atoms, 36 k-points, cell with vacuum, 6 steps): 5 s on one H100 GPU.", "r²SCAN relaxation in a fixed cell, 2 runs (cell with vacuum): 17 s (20 atoms, 144 k-points, 5 steps) and 35 s (40 atoms, 48 k-points, 6 steps) on 16 vCPUs.", "r²SCAN single point, 5 runs: from 13 s (10 atoms, 2,268 k-points) to 37 s (50 atoms, 78 k-points, cell with vacuum) on 16 vCPUs (AMD EPYC), summing to 2.0 min.", "r²SCAN single point (10 atoms, 2,496 k-points): 70 s on 4 vCPUs (Intel Xeon 6975P-C).", "Together these used 2.5 vCPU-hours and 5 s of an H100.", "These runs were for 3 cuts of its faces together."]}}